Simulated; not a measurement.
{"series": "Loss of a proton from Ca(II) with 1 × L-tartrate, at a net charge of q", "what_changes": "the net charge q, by protons", "about": "These values are gathered from the members' own records, and the series may have further members that aren't given here. A pair of members is compared in the methods that have both. The methods disagree on it if two put it in opposite orders, each by more than any stated margin, and it's otherwise too close to tell if one is within that margin. Signs are counted likewise. A percentage is null where the mean size is within the margin. Agreement between methods doesn't show that they're right.", "quantities": [{"quantity": "pKa, with 12 outer waters", "methods_and_checks": ["Single points in def2-TZVPD and SMD water, with any CCSD(T) in a local approximation (DLPNO) and near its basis limit, on B3LYP-D4's structures and vibrations of the lowest forms that a learned potential proposed, at 25 °C. Any CCSD(T) has ωB97M-V's outer waters. All methods share their arrangements, which scatter by about 6 kJ/mol a solute, so small differences between members may be chance. Against 183 pKa values of complexes and oxoacids that were measured, or follow from measured constants, ωB97M-V's values with 12 outer waters were 1.6 powers of ten off on average (26% of their mean size), with a mean error of −0.3. The other methods' average misses were: PBE0-D3(BJ) 2.2, r²SCAN-D4 2.6, CCSD(T) 2.1 (on 81). Between like-charged cases that differ only in the ion or the ligand, the 1548 changes were off by 55% of their measured mean size, and 90% of the 1221 of a power of ten or more had the right sign. Within one oxidation state, the 563 changes were off by 80% of their measured mean size, and 85% of the 362 of a power of ten or more had the right sign. The check of ωB97M-V, whose marks were 2 powers of ten, 50% and 85%, was missed. "], "members": [{"member": "q = +1", "note": "[Ca(C₄H₅O₆)(H₂O)₇]⁺ ⇌ [Ca(C₄H₄O₆)(H₂O)₅] + 2 H₂O + H⁺.", "ωB97M-V": -0.7, "PBE0-D3(BJ)": -3.8, "r²SCAN-D4": -2.4}, {"member": "q = 0", "note": "[Ca(C₄H₄O₆)(H₂O)₅] + H₂O ⇌ [Ca(C₄H₄O₆)(OH)(H₂O)₅]⁻ + H⁺.", "ωB97M-V": 14.0, "PBE0-D3(BJ)": 11.3, "r²SCAN-D4": 10.6}], "agreement": {"margin": 0.5, "all methods": {"on_each_member's_sign": {"agree": 2, "disagree": 0}, "on_each_pair's_order": {"agree": 1, "disagree": 0}}, "PBE0-D3(BJ) against ωB97M-V": {"on_each_member's_sign": {"agree": 2, "disagree": 0}, "on_each_pair's_order": {"agree": 1, "disagree": 0}, "mean_difference": -2.9, "mean_absolute_difference_as_percent_of_the_mean_size": 39.5, "mean_absolute_difference_in_changes_between_members_as_percent_of_their_mean_size": 2.7}, "r²SCAN-D4 against ωB97M-V": {"on_each_member's_sign": {"agree": 2, "disagree": 0}, "on_each_pair's_order": {"agree": 1, "disagree": 0}, "mean_difference": -2.55, "mean_absolute_difference_as_percent_of_the_mean_size": 34.7, "mean_absolute_difference_in_changes_between_members_as_percent_of_their_mean_size": 11.6}}}, {"quantity": "pKa, with no outer waters", "methods_and_checks": ["Single points in def2-TZVPD and SMD water, with any CCSD(T) in a local approximation (DLPNO) and near its basis limit, on B3LYP-D4's structures and vibrations of the lowest forms that a learned potential proposed, at 25 °C. Each species' form was chosen by ωB97M-V, allowing for outer waters, and so needn't be its lowest without them, or in another method. Against 184 pKa values of complexes and oxoacids that were measured, or follow from measured constants, ωB97M-V's values with no outer waters were 3.7 powers of ten off on average (61% of their mean size), with a mean error of −1.6. The other methods' average misses were: PBE0-D3(BJ) 3.7, r²SCAN-D4 3.6, LC-ωPBE-D3(BJ) 3.8, CCSD(T) 4.3 (on 98). Between like-charged cases that differ only in the ion or the ligand, the 1583 changes were off by 91% of their measured mean size, and 87% of the 1256 of a power of ten or more had the right sign. Within one oxidation state, the 564 changes were off by 118% of their measured mean size, and 85% of the 363 of a power of ten or more had the right sign. The check of ωB97M-V, whose marks were 2 powers of ten, 50% and 85%, was missed. "], "members": [{"member": "q = +1", "note": "[Ca(C₄H₅O₆)(H₂O)₇]⁺ ⇌ [Ca(C₄H₄O₆)(H₂O)₅] + 2 H₂O + H⁺.", "ωB97M-V": -1.4, "PBE0-D3(BJ)": 1.0, "r²SCAN-D4": 0.8, "LC-ωPBE-D3(BJ)": -0.1}, {"member": "q = 0", "note": "[Ca(C₄H₄O₆)(H₂O)₅] ⇌ [Ca(C₄H₄O₆)(OH)(H₂O)₄]⁻ + H⁺.", "ωB97M-V": 15.3, "PBE0-D3(BJ)": 16.4, "r²SCAN-D4": 15.7, "LC-ωPBE-D3(BJ)": 17.9}], "agreement": {"margin": 0.5, "all methods": {"on_each_member's_sign": {"agree": 1, "disagree": 1}, "on_each_pair's_order": {"agree": 1, "disagree": 0}}, "PBE0-D3(BJ) against ωB97M-V": {"on_each_member's_sign": {"agree": 1, "disagree": 1}, "on_each_pair's_order": {"agree": 1, "disagree": 0}, "mean_difference": 1.75, "mean_absolute_difference_as_percent_of_the_mean_size": 21.0, "mean_absolute_difference_in_changes_between_members_as_percent_of_their_mean_size": 7.8}, "r²SCAN-D4 against ωB97M-V": {"on_each_member's_sign": {"agree": 1, "disagree": 1}, "on_each_pair's_order": {"agree": 1, "disagree": 0}, "mean_difference": 1.3, "mean_absolute_difference_as_percent_of_the_mean_size": 15.6, "mean_absolute_difference_in_changes_between_members_as_percent_of_their_mean_size": 10.8}, "LC-ωPBE-D3(BJ) against ωB97M-V": {"on_each_member's_sign": {"agree": 1, "disagree": 0, "too_close_to_tell": 1}, "on_each_pair's_order": {"agree": 1, "disagree": 0}, "mean_difference": 1.95, "mean_absolute_difference_as_percent_of_the_mean_size": 23.4, "mean_absolute_difference_in_changes_between_members_as_percent_of_their_mean_size": 7.8}}}]}